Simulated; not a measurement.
{"formula": "Ga2Al2Sn", "space_group": "P4/mbm", "property": "Bader charges", "method": {"name": "r²SCAN, with Bader's analysis of the density", "program": "our DFT code", "known_error": "In our tests on over 100 crystals, our DFT code's and VASP's mean charges of an element differed by 0.01 e in the median, and by about 0.3 e at most, in perchlorates, where our DFT code's match a calculation with all the electrons."}, "notes": ["A Bader charge is not an oxidation state: in a salt it's usually smaller, and in an alloy it also counts how the atoms share the space.", "Our own script averages the atoms' charges, and gives any maximum of the density on a bond between two like atoms of a non-metal or metalloid to those atoms.", "Electrons between the atoms, as in an electride, count as an atom's unless the density has a maximum there.", "The values leave out spin–orbit coupling.", "The remaining notes are on the crystal's structure and ground state.", "r²SCAN puts grey tin, the reference for Sn, about 0.1 eV per atom too far below white tin, the metal (against the real difference in Mehl et al., arXiv:2010.07168). So a metal's formation energy can be about 0.1 eV too high for each Sn atom, as our fit to measured intermetallics also finds, with a wide scatter. That changes its energy above the hull only where elemental Sn is a competing phase."], "values": {"mean_charges_e": {"Ga": -0.56, "Al": 0.58, "Sn": -0.04}, "mean_basin_volumes_Å3": {"Ga": 20.6, "Al": 14.6, "Sn": 25.0}}, "structure": {"cell": {"a": 7.943, "c": 3.027}, "sites": [["Ga", "4g", 0.1662, 0.6662, 0], ["Al", "4h", 0.3708, 0.8708, 0.5], ["Sn", "2b", 0, 0, 0.5]], "relaxed_in": "r²SCAN", "starting_structure": "a calculated one from the Alexandria database"}, "ground_state": {"method": "r²SCAN", "program": "our DFT code", "energy_above_hull_meV_per_atom": 157, "magnetic_order": "none"}, "run_times": {"this_property": ["Our DFT code, r²SCAN single point with Bader charges (10 atoms, 450 k-points): 28 s on 4 vCPUs (Intel Xeon)."]}}